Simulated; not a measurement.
{"series": "Mo on Ga's site in different crystals, at a charge of +3, as a scatterer of heat", "what_changes": "the host, in order of its own conductivity", "about": "These values are gathered from the members' own records, and the series may have further members that aren't given here. A pair of members is compared in the methods that have both. The methods disagree on it if two put it in opposite orders, each by more than any stated margin, and it's otherwise too close to tell if one is within that margin. Signs are counted likewise. A percentage is null where the mean size is within the margin. Agreement between methods doesn't show that they're right.", "quantities": [{"quantity": "the thermal resistivity that 1e20 defects per cm³ add at 300 K, in m K/kW", "methods_and_checks": ["Each value is from VASP's force constants in that method, our T-matrix for one defect, and phono3py's Boltzmann equation, with our own sum over the three lowest branches. HSE06 and PBEsol take part of their force constants from r²SCAN, so the three aren't independent. Scattering by free carriers is left out, and for dopants that give them the measured added resistivity is typically four times r²SCAN's. For other impurities r²SCAN's is typically off by a factor of 1.6, either way. Both missed our pass mark of 1.5. Defects nearly always lower the conductivity, so the tally of signs says little here."], "members": [{"member": "α-Ga2O3", "r²SCAN": 13.3, "HSE06": 13.4, "PBEsol": 14.8}, {"member": "GaN", "r²SCAN": 4.08, "HSE06": 4.07, "PBEsol": 4.3}], "agreement": {"all methods": {"on_each_member's_sign": {"agree": 2, "disagree": 0}, "on_each_pair's_order": {"agree": 1, "disagree": 0}}, "HSE06 against r²SCAN": {"on_each_member's_sign": {"agree": 2, "disagree": 0}, "on_each_pair's_order": {"agree": 1, "disagree": 0}, "mean_difference": 0.045, "mean_absolute_difference_as_percent_of_the_mean_size": 0.6, "mean_absolute_difference_in_changes_between_members_as_percent_of_their_mean_size": 1.2}, "PBEsol against r²SCAN": {"on_each_member's_sign": {"agree": 2, "disagree": 0}, "on_each_pair's_order": {"agree": 1, "disagree": 0}, "mean_difference": 0.86, "mean_absolute_difference_as_percent_of_the_mean_size": 9.9, "mean_absolute_difference_in_changes_between_members_as_percent_of_their_mean_size": 13.9}}}, {"quantity": "the fall in the conductivity, as a mean over directions, at 300 K with 1e20 defects per cm³, in per cent", "methods_and_checks": ["Each value is from VASP's force constants in that method, our T-matrix for one defect, and phono3py's Boltzmann equation, with our own sum over the three lowest branches. HSE06 and PBEsol take part of their force constants from r²SCAN, so the three aren't independent. Scattering by free carriers is left out, and for dopants that give them the measured added resistivity is typically four times r²SCAN's. For other impurities r²SCAN's is typically off by a factor of 1.6, either way. Both missed our pass mark of 1.5. Defects nearly always lower the conductivity, so the tally of signs says little here."], "members": [{"member": "α-Ga2O3", "r²SCAN": 17.7, "HSE06": 16.3, "PBEsol": 18.2}, {"member": "GaN", "r²SCAN": 49.1, "HSE06": 48.8, "PBEsol": 48.7}], "agreement": {"margin": 1.0, "all methods": {"on_each_member's_sign": {"agree": 2, "disagree": 0}, "on_each_pair's_order": {"agree": 1, "disagree": 0}}, "HSE06 against r²SCAN": {"on_each_member's_sign": {"agree": 2, "disagree": 0}, "on_each_pair's_order": {"agree": 1, "disagree": 0}, "mean_difference": -0.85, "mean_absolute_difference_as_percent_of_the_mean_size": 2.5, "mean_absolute_difference_in_changes_between_members_as_percent_of_their_mean_size": 3.5}, "PBEsol against r²SCAN": {"on_each_member's_sign": {"agree": 2, "disagree": 0}, "on_each_pair's_order": {"agree": 1, "disagree": 0}, "mean_difference": 0.05, "mean_absolute_difference_as_percent_of_the_mean_size": 1.3, "mean_absolute_difference_in_changes_between_members_as_percent_of_their_mean_size": 2.9}}}, {"quantity": "the guest's mean stiffness against being moved alone, as a change in per cent from that of the atom that it replaces", "methods_and_checks": ["Each value is from VASP's force constants in that method, our T-matrix for one defect, and phono3py's Boltzmann equation, with our own sum over the three lowest branches. HSE06 and PBEsol take part of their force constants from r²SCAN, so the three aren't independent. Scattering by free carriers is left out, and for dopants that give them the measured added resistivity is typically four times r²SCAN's. For other impurities r²SCAN's is typically off by a factor of 1.6, either way. Both missed our pass mark of 1.5."], "members": [{"member": "α-Ga2O3", "r²SCAN": 117.0, "HSE06": 138.0, "PBEsol": 126.0}, {"member": "GaN", "r²SCAN": 117.0, "HSE06": 129.0, "PBEsol": 122.0}], "agreement": {"margin": 2.0, "all methods": {"on_each_member's_sign": {"agree": 2, "disagree": 0}, "on_each_pair's_order": {"agree": 0, "disagree": 0, "too_close_to_tell": 1}}, "HSE06 against r²SCAN": {"on_each_member's_sign": {"agree": 2, "disagree": 0}, "on_each_pair's_order": {"agree": 0, "disagree": 0, "too_close_to_tell": 1}, "mean_difference": 16.5, "mean_absolute_difference_as_percent_of_the_mean_size": 14.1, "mean_absolute_difference_in_changes_between_members_as_percent_of_their_mean_size": null}, "PBEsol against r²SCAN": {"on_each_member's_sign": {"agree": 2, "disagree": 0}, "on_each_pair's_order": {"agree": 0, "disagree": 0, "too_close_to_tell": 1}, "mean_difference": 7.0, "mean_absolute_difference_as_percent_of_the_mean_size": 6.0, "mean_absolute_difference_in_changes_between_members_as_percent_of_their_mean_size": null}}}]}